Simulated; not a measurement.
{"formula": "Pd7Pt3", "space_group": "C2/m", "property": "magnetic ground state among collinear orders", "method": {"name": "r²SCAN", "program": "dft", "known_error": "On metals with no moment on V to Ni or in an f shell in our tests, it told rightly whether a magnet has a net moment or is an antiferromagnet in 4 of 7, gave moments to 7 of 18 that have no magnetic order, and made weak magnets' moments several times too large. Its competing phases and elements may have used any of our builds. Put on one zero, their energies agreed within 0.13 meV per atom in nine of ten, but about one magnetic run in fifty ended in another state."}, "notes": ["The moments are spins alone, and a site's is that within a sphere whose radius is about 0.4 of its atom's shortest bond.", "A label such as Pd1 counts that element's sites, in the structure's order.", "The values with spin–orbit coupling rest on a further run, with no atom moved and the spins started along c. All the others leave it out.", "The magnetic orders were compared without spin–orbit coupling, which is strong on Pt, and can change which is lowest."], "caution": "Some of these results are doubtful; see the notes after them.", "values": {"magnetic_order": "ferromagnetic", "kind_of_order_is_decided_in_this_method": true, "net_moment_μB_per_formula_unit": 3.64, "magnetisation_T": 0.28, "site_moments_μB": {"Pd1": 0.38, "Pd2": 0.38, "Pd3": 0.34, "Pd4": 0.36, "Pt1": 0.41, "Pt2": 0.42}, "spin_polarisation_at_fermi_level_percent": -38, "with_spin_orbit": {"sizes_of_spin_moments_μB": {"Pd": 0.19, "Pt": 0.21}, "net_spin_moment_μB_per_formula_unit": 1.86}, "without_it_on_the_same_k_points": {"sizes_of_spin_moments_μB": {"Pd": 0.35, "Pt": 0.41}, "net_spin_moment_μB_per_formula_unit": 3.54}, "list_of_orders": [{"order": "parallel spins", "energy_meV_per_magnetic_atom": 0}, {"order": "no moments", "energy_meV_per_magnetic_atom": 6.2}]}, "structure": {"cell": {"a": 14.141, "b": 3.906, "c": 5.552, "beta": 101.36}, "sites": [["Pd", "2a", 0, 0, 0], ["Pd", "4i", 0.1997, 0, 0.5994], ["Pd", "4i", 0.3995, 0, 0.7009], ["Pd", "4i", 0.4004, 0, 0.2014], ["Pt", "2c", 0, 0, 0.5], ["Pt", "4i", 0.1999, 0, 0.0982]], "relaxed_in": "r²SCAN", "starting_structure": "a calculated one from the Alexandria database"}, "ground_state": {"method": "r²SCAN", "program": "dft", "energy_above_hull_meV_per_atom": 7}, "notes_on_the_results": {"notes": ["By their coarse meshes of k-points, the list's energies can be several meV off.", "The polarisation is averaged over about 0.1 eV, and is negative since it favours the minority spin.", "DFT often gives a metal weak moments that the real one lacks, so this one's may not be real.", "This is the lowest state found from 13 collinear starts. The list's distances and energies, per Pd or Pt atom, are from rougher runs with fewer k-points, on the structure relaxed from parallel spins. With the two compared states relaxed and with the full k-points, the best other state lies 5.1 meV per Pd or Pt atom higher."]}}